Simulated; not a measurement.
{"formula": "Pa3NpN7", "space_group": "Cmcm", "property": "relaxed structure and formation energy", "method": {"name": "r²SCAN", "program": "dft", "known_error": "On compounds of Pa to Cm in our tests, with or without rVV10, it missed over 50 measured formation enthalpies by 0.07 to 0.08 eV per atom and 147 volumes by 2.2% on average."}, "notes": ["A learned potential took the relaxation's first steps, and DFT finished it. No distortion of lower symmetry was looked for, except any that an order of spins or orbitals brings, so the crystal may be unstable against one.", "The values with spin–orbit coupling rest on a further run, with no atom moved and the spins started along c. All the others leave it out. With Pa to Cm we haven't tested the coupling's effect on the formation energy against measurement, and it can differ much between functionals and between programs.", "The hull is built from a list of measured and predicted phases of these elements, in the same method. Most of those were relaxed by a learned potential and then loosely by DFT, which in a few left the potential's cell as it was.", "In our tests the cohesive energies of Th to Cm missed by up to 1 eV per atom.", "A label such as Pa1 counts that element's sites, in the structure's order.", "The formation energy is relative to tetragonal Pa, α-Np and N₂ molecules.", "Our list of phases has no other structure of this formula, so none was compared.", "Few compounds of Pa have been made, so a missing competing phase is likelier than usual.", "A partly filled 5f shell has several states in r²SCAN, and a calculation can end in one that is up to 0.1 eV per atom above the lowest, with another gap and another ranking of the magnetic orders.", "The moments on neptunium are the spins alone, without the orbital moment, which opposes the spin and is usually as large or larger. The real moments on neptunium, and their order, may be quite different, or they may vanish.", "Protactinium and neptunium have no stable isotopes, so this crystal is radioactive.", "With spin–orbit coupling a gap in r²SCAN is usually too narrow, so it needn't be nearer the real one than the gap without.", "r²SCAN can choose the wrong magnetic order, or give one to a crystal that really has none."], "caution": "Some of these results are doubtful; see the notes after them.", "values": {"formation_energy_eV_per_atom": -1.825, "energy_above_hull_meV_per_atom": 6, "cohesive_energy_eV_per_atom": 7.01, "band_gap_eV": 1.37, "gap_is_direct": true, "least_direct_gap_eV": 1.37, "density_g_per_cm3": 11.04, "volume_Å3_per_atom": 14.05, "magnetic_order": "ferromagnetic", "kind_of_order_is_decided_in_this_method": false, "net_moment_μB_per_formula_unit": 1.0, "formation_energy_with_spin_orbit_eV_per_atom": -1.869, "band_gap_with_spin_orbit_eV": 1.16, "dimensions_of_bonding": 3, "is_polar": false, "nearest_neighbours_Å": {"Np–N": 2.14, "Pa–N": 2.24}, "neighbours": {"Pa1": "8 N (2 at 2.35, 2 at 2.39 and 4 at 2.52 Å), 10 Pa (4 at 3.77, 2 at 3.79 and 4 at 3.83 Å) and 2 Np at 3.79 Å [PaN₈ cube]", "Pa2": "7 N at 2.24 to 2.42 Å, 7 Pa at 3.56 to 3.83 Å and 2 Np at 3.65 Å", "Np": "6 N at 2.14 Å, 6 Pa (4 at 3.65 and 2 at 3.79 Å) and 2 Np at 3.79 Å [NpN₆ octahedron, angles 78 to 102°]", "N1": "4 Pa (2 at 2.24 and 2 at 2.39 Å)", "N2": "2 Np at 2.14 Å (125° apart) and 2 Pa at 2.37 Å", "N3": "4 Pa (2 at 2.33 and 2 at 2.35 Å)", "N4": "1 Np at 2.14 Å and 3 Pa (1 at 2.29, 1 at 2.42 and 1 at 2.52 Å)"}, "lowest_mixture_of_other_formulas": [{"formula": "Pa6NpN12", "space_group": "R-3", "share_of_atoms": 0.864, "formation_energy_eV_per_atom": -1.915, "structure_is_from": "Alexandria"}, {"formula": "Np16N25", "space_group": "R3", "share_of_atoms": 0.117, "formation_energy_eV_per_atom": -1.52, "structure_is_by_analogy": true}, {"formula": "N2", "space_group": "Pa-3", "share_of_atoms": 0.02, "formation_energy_eV_per_atom": -0.016, "structure_is_from": "the Materials Project"}], "energy_above_that_mixture_meV_per_atom": 6}, "structure": {"cell": {"a": 7.574, "b": 10.757, "c": 7.59}, "sites": [["Pa", "4a", 0, 0, 0], ["Pa", "8g", 0.2347, 0.2613, 0.25], ["Np", "4b", 0, 0.5, 0], ["N", "4c", 0, 0.1346, 0.25], ["N", "4c", 0, 0.4072, 0.25], ["N", "4c", 0, 0.8716, 0.25], ["N", "16h", 0.2188, 0.3755, 0.5241]], "relaxed_in": "r²SCAN", "before_relaxation": {"source": "a calculated one from the Alexandria database", "space_group": "Cmcm", "cell": {"a": 7.585, "b": 10.775, "c": 7.606}, "sites": [["Pa", "4a", 0, 0, 0], ["Pa", "8g", 0.2352, 0.2612, 0.25], ["Np", "4b", 0, 0.5, 0], ["N", "4c", 0, 0.1342, 0.25], ["N", "4c", 0, 0.4073, 0.25], ["N", "4c", 0, 0.8716, 0.25], ["N", "16h", 0.2195, 0.3756, 0.5232]]}}, "notes_on_the_results": {"notes": ["Another state ties with parallel spins, which are shown by convention.", "Through its 8 N, Pa1 shares edges with 10 Pa and 2 Np. Through its 7 N, Pa2 shares edges with 7 Pa and 2 Np, and corners with 1 Pa and 2 Np. Through its 6 N, Np shares edges with 6 Pa, and corners with 4 Pa and 2 Np (Np–N–Np 125°).", "The magnetic order is undecided, since the lowest states are too close to rank with confidence.", "The band gap is direct, at the zone-boundary point k = (0, 1, 0). Both edges of the gap belong to the majority spin. The valence bands are as high at a point near k = (0, 0.59, 0), to within 0.01 eV. r²SCAN puts the filled 5f levels of neptunium too high and the empty ones too low, so the real gap may be much wider than r²SCAN's. Here k is in the reciprocal axes of the conventional cell."]}, "run_times": {"relaxation_and_ground_state": ["The learned potential PET-OMat, first guess at the structure, which DFT may not use (22 atoms): 10 s on 4 vCPUs (Intel Xeon).", "r²SCAN single point, 7 runs (22 atoms): from 15 s (3×3×3 k-mesh, light settings) to 75 s (36 k-points, spin-polarised, light settings) on 4 vCPUs, summing to 5.8 min.", "r²SCAN single point, 19 runs (spin-polarised): from 23 s (44 atoms, 16 k-points, light settings) to 5.2 min (44 atoms, 90 k-points) on 16 vCPUs, summing to 29 min.", "r²SCAN relaxation (22 atoms, 36 k-points, spin-polarised, 8 steps): 56 s on 16 vCPUs (AMD EPYC).", "r²SCAN single point with band energies, 3 runs (22 atoms, spin-polarised): from 18 s (3×3×3 k-mesh, bands at 16 k-points) to 54 s (180 k-points, bands at 54 k-points) on 16 vCPUs (AMD EPYC), summing to 1.8 min.", "r²SCAN+SOC single point with band energies, 2 runs (22 atoms, 3×3×3 k-mesh): 78 s (bands at 16 k-points) and 22 min (with a search for the band edges over many further k-points) on 16 vCPUs.", "Together these used 15 vCPU-hours."]}}